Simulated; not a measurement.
{"formula": "TiAsS", "space_group": "Immm", "property": "orbital make-up of the electronic states", "method": {"name": "r²SCAN, with Löwdin's projections of the states", "program": "our DFT code", "known_error": "In our tests on 61 crystals, our DFT code and VASP agreed within 0.05 eV on a centre and 1 point on a share nine times in ten, but another choice of orbitals often changes a share by 10 to 60% of itself, and typically moves a centre by 0.1 eV, or by 0.3 for an early metal's d and 0.7 for a metal's p."}, "notes": ["Our DFT code projects the states on free atoms' orbitals, made orthogonal by Löwdin's method, and our own script averages over energy, so counts and shares are approximate.", "A shell's centre is the mean energy of the middle 80% of its filled states, over all its element's atoms, and its marks are the means around their 10% and 90% points. Its count includes its share of the bonds, so a formally empty shell has one too.", "Energies are from the Fermi level, and states are counted down to −17 eV. A shell may have gaps between its marks, so its centre is a mean and needn't be a level. Weight in a distant band can pull a mark far out, and the centre too.", "Densities of states are of both spins, and are converged to about 5%, except beside narrow peaks and in dips. Those at the Fermi level are averaged over about 0.1 eV, so beside a steep edge they take in its tail.", "The rest of the states lies in shells that aren't named, such as most elements' outer s, or in no orbital, as between the atoms. Most metals' empty p shells aren't projected on, so their neighbours' counts and shares take in part of that weight."], "structure": {"cell": {"a": 3.43, "b": 4.977, "c": 11.825}, "sites": [["Ti", "4i", 0, 0, 0.3623], ["As", "4g", 0, 0.2419, 0], ["S", "4j", 0.5, 0, 0.2128]], "relaxed_in": "r²SCAN", "starting_structure": "a calculated one from the Alexandria database"}, "values": {"filled_shells": {"Ti 3d": {"electrons_per_atom": 2.8, "centre_eV": -2.52, "lower_mark_eV": null, "upper_mark_eV": -0.6}, "As 4s": {"electrons_per_atom": 1.6, "centre_eV": -11.07, "lower_mark_eV": -13.5, "upper_mark_eV": -5.5}, "As 4p": {"electrons_per_atom": 3.5, "centre_eV": -3.43, "lower_mark_eV": null, "upper_mark_eV": -1.0}, "S 3p": {"electrons_per_atom": 4.6, "centre_eV": -3.53, "lower_mark_eV": -5.6, "upper_mark_eV": -1.5}}, "states_at_the_fermi_level_per_eV_per_atom": 0.15, "mean_states_per_eV_per_atom_in_ranges_from_the_fermi_level": {"−1.5 to 0 eV": 0.48, "−0.3 to 0 eV": 0.27, "0 to 0.3 eV": 0.14, "0 to 1.5 eV": 0.53}, "shares_at_the_fermi_level_percent": {"Ti 3d": 61, "As 4p": 22, "S 3p": 13, "As 4s": 1, "the rest": 3}, "states_at_the_fermi_level_per_eV_per_atom_of_its_element": {"Ti 3d": 0.28, "As 4s": 0.004, "As 4p": 0.1, "S 3p": 0.058}}, "ground_state": {"method": "r²SCAN", "program": "our DFT code", "energy_above_hull_meV_per_atom": 61, "magnetic_order": "none"}, "notes_on_the_results": {"notes": ["Part of Ti 3d lies far down, among the s bands, which pull its lower mark down to −7.3 eV, so that isn't given as a value.", "Part of As 4p lies far down, among the s bands, which pull its lower mark down to −8.4 eV, so that isn't given as a value.", "Within 1.5 eV of the Fermi level the density of states, per eV and atom and averaged over about 0.1 eV, is highest (1.27) at the upper end of that range. Within 1.5 eV of the Fermi level it is lowest (0.12) at +0.05 eV."]}, "run_times": {"this_property": ["Our DFT code, r²SCAN single point with density of states (6 atoms, 11×11×11 k-mesh, 20×20×20 k-mesh for the density of states): 23 s on 16 vCPUs (AMD EPYC)."]}}